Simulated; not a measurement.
{"formula": "AcZnSnH", "space_group": "P3m1", "property": "refractive index and optical absorption", "method": {"name": "r²SCAN by independent particles, moved to HSE06's gap, without excitons, local fields, phonons or spin–orbit coupling", "program": "dft", "known_error": "In our tests on 54 crystals with direct gaps over 1.2 eV, it missed the refractive index measured below the gap by 3% on average, while Abbe numbers were about a quarter too high, and absorption near the edge was often only half the measured."}, "notes": ["The remaining notes are on the crystal's structure and ground state.", "With spin–orbit coupling a gap in r²SCAN is usually too narrow, so it needn't be nearer the real one than the gap without."], "caution": "Some of these results are doubtful; see the notes after them.", "values": {"refractive_index_at_long_wavelengths": 4.25, "electronic_permittivity": 18.1, "refractive_index_at_589_nm": 4.72, "refractive_index_at_589_nm_by_polarisation": {"across c": 5.09, "along c": 3.87}, "birefringence_at_long_wavelengths": 0.272, "birefringence_at_589_nm": 1.22, "abbe_number": null, "onset_of_direct_absorption_at_1_per_μm_eV": 1.21, "onset_above_band_gap_eV": 0.53, "onset_of_direct_absorption_at_10_per_μm_eV": 1.65, "direct_absorption_at_589_nm_per_μm": 70, "efficiency_of_an_ideal_solar_cell_0.5_μm_thick_by_direct_absorption_percent": 14.0}, "structure": {"cell": {"a": 4.542, "c": 4.818}, "sites": [["Ac", "1a", 0, 0, 0], ["Zn", "1b", "1/3", "2/3", 0.4408], ["Sn", "1c", "2/3", "1/3", 0.5287], ["H", "1b", "1/3", "2/3", 0.0687]], "relaxed_in": "r²SCAN", "starting_structure": "a calculated one from the Alexandria database"}, "ground_state": {"method": "r²SCAN", "program": "dft", "energy_above_hull_meV_per_atom": 0, "magnetic_order": "none"}, "notes_on_the_results": {"notes": ["Every transition is moved up by 0.13 eV, which makes the least direct gap 1.17 eV, as in HSE06. The band gap in HSE06 is 0.67 eV, and without phonons nothing is absorbed between the two.", "The transition across r²SCAN's least direct gap, at A, is allowed: its Kane energy 2|p|²/m is 5.06 eV, as a mean over polarisations (6.4 across c and 2.3 along c). Several states lie at each end, and the Kane energy is summed over those at one end.", "Some polarisation reaches 1 per μm at 1.20 eV, and at 1.29 eV all of them do, a spread of 0.10 eV. By axis, it is first reached at 1.20 eV across c and 1.29 eV along c.", "Up to 8 eV, the mean ε₂, smoothed by 0.1 eV, has a peak of 35 at 1.9 eV.", "Light of 589 nm lies above the direct gap, so the index there is the real part of a complex one, which we haven't tested and which can change fast with the wavelength. The mean index doesn't rise from 656 nm to 486, where it is 6.20 and 3.44, so it has no Abbe number.", "Sunlight (AM1.5G) offers 61.1 mA/cm² above the band gap of 0.67 eV, of which a film 500 nm thick on a mirror, with no reflection at its front, absorbs 39.1 by direct transitions. With only the radiative loss of a perfect absorber with that gap, a film's efficiency would be 14.0%. With so indirect a gap a real film also absorbs with a phonon's help, as silicon does, and could be far more efficient.", "Spin–orbit coupling, which is left out, narrows the least direct gap by 0.20 eV, and may move the onsets by as much.", "The onsets share the error of HSE06's gap. In our tests on 27 semiconductors to which it gave under 1 eV, HSE06 missed the measured gap by 0.2 eV on average.", "The remaining notes are on the crystal's structure and ground state.", "At its size, the gap in r²SCAN is typically 20 to 40% too narrow, by our tests, and can be under half the real one."]}, "run_times": {"this_property": ["HSE06 single point with band energies (4 atoms, 180 k-points, bands at 3 k-points): 16 s on 16 vCPUs (AMD EPYC).", "r²SCAN single point with independent-particle optics, 2 runs (4 atoms, 486 k-points): 19 s (1 k-point for the optics, 19 empty bands) and 11 min (30 empty bands, k·p interpolation between the k-points) on 4 vCPUs (Intel Xeon).", "Together these used 48 vCPU-minutes."]}}